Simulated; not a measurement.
{"title": "Cl• breaking the last Si–Ge back bond of (*Ge)SiCl₃, from the Si side, on Ge(111), with one H on each top Ge atom", "sort": "a radical's attack on the last back bond", "process": "chemical etching, by neutral molecules or atoms in a vacuum, with no ions, light or solvent", "equation": "(*Ge)SiCl₃ + Cl(g) → *Ge• + SiCl₄(g)", "notation": "A star marks an atom that is bound to the rest of the solid, a dot a dangling bond, and (g) one molecule or atom in the gas.", "surface": "Ge(111), with one H on each top Ge atom. In place of one H, a further Si atom with Cl, Cl and Cl was bound to the surface.", "molecules": ["Cl, chlorine atom"], "series": [{"series": "A radical breaks one of a surface atom's bonds (the surface: Ge(111), with one H on each top Ge atom; the site: 1; the bond: to *Ge (a back bond); the atom's end groups: Cl₃; the atom's bonds to the solid: 1; the atom that the radical attacks: the reacting one; the added atom: Si)", "what_changes": "the etchant", "here": "Cl"}, {"series": "A radical breaks one of a surface atom's bonds (the etchant: X; the surface: Ge(111), with one H on each top Ge atom; the site: 1; the bond: to *Ge (a back bond); the atom's end groups: X₃; the atom's bonds to the solid: 1; the atom that the radical attacks: the reacting one; the added atom: Si)", "what_changes": "the halogen X", "here": "Cl"}], "method": {"slab": "The slab was cut from the bulk crystal, with 3 bilayers and an H-capped back. The lowest bilayer and its H are held. For this record DFT relaxed all but the 27 held atoms of the slab's 75 (Ge₅₄SiH₁₇Cl₃), in a periodic cell of 12.00 by 12.00 Å at 120° (1.25 nm²) that is 27.5 Å high.", "dft": "Plane-wave PAW DFT, with a cutoff of 510 eV (around which the plane waves fade out), a 2×2 mesh of k-points shifted from Γ by 0.5 and 0.5 of a step, Gaussian smearing of 0.01 eV and a dipole correction. Each gas is one molecule in a box, at the same cutoff. Structures were converged on r²SCAN+rVV10's own forces, to 0.03 eV/Å unless a doubt says otherwise, by our optimiser, in which a learned potential only chooses the next point. Each energy is then a single point with a search for lower electronic states, magnetic ones included. The values in HSE06-D3(BJ), rev-vdW-DF2 and RPBE are such single points on r²SCAN+rVV10's structures, and not those methods' own minima or saddles. RPBE has no dispersion term, so can put a state that dispersion binds, as it does a large adsorbed molecule, far too high.", "search": "Paths were searched with the potential PET-MAD (PET-MAD-S 1.6, learned from r²SCAN without spin), with D3(BJ) added. From 1 choice of reacting atoms it relaxed 80 poses with the bonds half made, tried to climb from 1 of them to saddles, and drove the bonds from 10 other starts, and found 10 paths, repeats included. 2 of the lowest paths were then tried in DFT. The record gives one that runs downhill from the gas if there is one, and otherwise the lowest, preferring those without side reactions. A lower path, or another reaction altogether, may exist. Any barrier between the gas and the path's start wasn't searched for in DFT. Beside those counts, a second search from 21 new starts, with another learned potential, offered DFT one further path. The path that is given came from it. Paths that begin after some other reaction were refused. The lowest product was also sought by a second search, from new starts.", "clusters": "A value “on a cluster” is the slab's in HSE06-D3(BJ), plus the named method's less HSE06-D3(BJ)'s on H9Cl4Ge4Si, which is cut from each structure around the reacting atoms, with H on its 9 cut bonds. A gas is its own cluster. Those runs are the DFT code's, all-electron and scalar-relativistic, with the functionals in x2c-TZVPPall with added diffuse functions, and with no counterpoise correction. CCSD(T) is on restricted Hartree–Fock orbitals, with a frozen core and frozen natural orbitals, in x2c-TZVPPall, and MP2 adds the step to x2c-QZVPPall with diffuse functions, without extrapolating. Whatever the cluster leaves out, such as most of a molecule's binding by dispersion, stays the hybrid's. The lowest product has a cluster of its own, around its reacting atoms and any other changed bonds, which is cut from the surface before the step too. No test of that cut is given.", "zero_point_terms": "They are harmonic, from the vibrations of 9 atoms at and around the reacting bonds, with all the others held.", "warnings": "The optimiser's points go through the program's interface for dynamics, which can warn of a trajectory's energy whenever the search jumps to an unrelated structure. A real change of electronic state at a given structure shows against its single point, and is then listed as a doubt."}, "known_errors": ["For five abstractions of H from silanes and germane by H or Br atoms in the gas, whose measured activation energies are 0.03 to 0.22 eV, r²SCAN+rVV10 and HSE06-D3(BJ) gave no barrier, and CCSD(T) on r²SCAN+rVV10's paths was 67% too low, so all missed our mark. The highest step of one atom's removal didn't predict the measured activation energies of eight whole etches of Si and SiO₂, and missed our mark. Three of those, all by halogens or their atoms, had a stage for which no path to a stable product was found, and the other five were off by 0.8 eV on average (about 80%).", "In a random 44 steps with a whole barrier, a harder search from another seed moved that by a mean 0.04 eV (3%), and lowered no highest saddle by over 0.05 eV, but in two it found only a barrier 0.3 or 0.5 eV (5 or 48%) higher. Of eight with a partial or stray path, it lowered one by 1.05 eV (75% of those barriers' mean). Of 11 with no barrier, it gave a saddle in one. ", "Energies are electronic ones, extrapolated to no smearing, with no zero-point, thermal or entropy terms and no spin–orbit coupling. They hold for this slab and coverage, and the slab's size wasn't varied for this case."], "doubts": ["Semilocal DFT spreads an unpaired electron too widely, which usually lowers a radical's barriers, and can remove them.", "Spin–orbit coupling is left out. It lowers a free halogen atom more than a bound one, so energies from the gas are too low, slightly for Cl and most for I.", "Some of these results are doubtful; see the notes after them."], "reacting_bonds": {"mechanism_searched": "The radical binds to the reacting Si atom, and the bond parts. An attack on the bond's other atom is another step.", "site_and_mechanism": "directly", "bonds_to_form": ["Si72–Cl76"], "bonds_to_break": ["Si72–Ge46"]}, "outcome": "No barrier was found along this path. DFT followed it downhill to the reacted state. It starts 0.45 eV below the reactants apart, with the gas's nearest atom 3.2 Å from one of the surface's. That took a rough scan of the bonds' lengths out of a shallow minimum, which rose by no more than 0.01 eV. The step's largest rise is from the path's end to the products apart. From the lowest adsorbed product found, which lies off the path, the desorption needs 0.34 eV in r²SCAN+rVV10, which is more than any rise on the path.", "values": [{"quantity": "barrier from the path's start to its end", "definition": "No saddle was found, in r²SCAN+rVV10. The other methods didn't test that.", "eV": {"r²SCAN+rVV10": 0.0}}, {"quantity": "largest rise"}, {"quantity": "adsorption energy", "definition": "The energy of the path's start less that of the reactants apart. It's negative where the gas binds, before it reacts. Only places near the reacting sites were searched.", "eV": {"r²SCAN+rVV10": -0.45, "CCSD(T) on a cluster": -0.17, "HSE06-D3(BJ)": -0.24, "rev-vdW-DF2": -0.59, "RPBE": -0.37, "ωB97M-V on a cluster": -0.22}, "agreement": "The slab's 3 methods with dispersion agree on the sign, and span 0.35 eV, or 78% of r²SCAN+rVV10's value. RPBE, without dispersion, has the same sign as r²SCAN+rVV10.", "zero_point_term_to_add_eV": {"r²SCAN+rVV10": 0.01}}, {"quantity": "reaction energy", "definition": "The energy of the products apart less that of the reactants apart. It's negative where the step releases energy. The surface after was relaxed from this path's end, and may not be in its lowest form.", "eV": {"r²SCAN+rVV10": -1.71, "CCSD(T) on a cluster": null, "HSE06-D3(BJ)": -1.19, "rev-vdW-DF2": -2.06, "RPBE": -2.57, "ωB97M-V on a cluster": null}, "agreement": "The slab's 3 methods with dispersion agree on the sign, and span 0.87 eV, or 51% of r²SCAN+rVV10's value. RPBE, without dispersion, has the same sign as r²SCAN+rVV10.", "zero_point_term_to_add_eV": {"r²SCAN+rVV10": 0.01}}, {"quantity": "reaction energy to the lowest product found", "definition": "The same equation's energy, to the lowest product of a separate search over sites and conformers, which a learned potential proposed and DFT relaxed. No path to that product was calculated. This case's series take this value. Its route or site: directly. In it Ge46 is bonded to Ge40, Ge39 and Ge37. r²SCAN+rVV10 chose that product, and in rev-vdW-DF2 and RPBE the record's other one is lower.", "eV": {"r²SCAN+rVV10": -1.76, "CCSD(T) on a cluster": -1.42, "HSE06-D3(BJ)": -1.42, "rev-vdW-DF2": -1.76, "RPBE": -2.29, "ωB97M-V on a cluster": -1.56}, "agreement": "The slab's 3 methods with dispersion agree on the sign, and span 0.34 eV, or 19% of r²SCAN+rVV10's value. RPBE, without dispersion, has the same sign as r²SCAN+rVV10."}, {"quantity": "reaction energy before anything leaves", "definition": "The energy of the path's end less that of the reactants apart. In r²SCAN+rVV10 the path's end lies 0.12 eV above the lowest adsorbed product found.", "eV": {"r²SCAN+rVV10": -1.97, "CCSD(T) on a cluster": null, "HSE06-D3(BJ)": -1.61, "rev-vdW-DF2": -2.31, "RPBE": -2.4, "ωB97M-V on a cluster": null}, "agreement": "The slab's 3 methods with dispersion agree on the sign, and span 0.70 eV, or 36% of r²SCAN+rVV10's value. RPBE, without dispersion, has the same sign as r²SCAN+rVV10.", "zero_point_term_to_add_eV": {"r²SCAN+rVV10": 0.02}}, {"quantity": "desorption energy of what leaves", "definition": "The energy of the products apart less that of the path's end. It includes the surface's relaxation afterwards, and no barrier to it was searched for. In r²SCAN+rVV10 the path's end lies 0.12 eV above the lowest adsorbed product found.", "eV": {"CCSD(T) on a cluster": null, "HSE06-D3(BJ)": 0.43, "RPBE": -0.16, "ωB97M-V on a cluster": null}, "zero_point_term_to_add_eV": {"r²SCAN+rVV10": -0.01}}, {"quantity": "reaction energy to the lowest adsorbed product found", "definition": "The energy of a lower form of the path's end less that of the reactants apart. DFT had met it in this case's searches, and relaxed it again, but no path to it is given. The atoms that are to leave lie up to 0.5 Å from their places at the path's end, and the others up to 0.5 Å. It's also in another electronic state, with a total moment of 1.0 μB, against that end's 0.0. No bond's length differs by over 15%. r²SCAN+rVV10 chose this adsorbed product, and in rev-vdW-DF2 and RPBE the path's end lies below it.", "eV": {"r²SCAN+rVV10": -2.1, "HSE06-D3(BJ)": -1.95, "rev-vdW-DF2": -2.09, "RPBE": -2.05}, "agreement": "The slab's 3 methods with dispersion agree on the sign, and span 0.15 eV, or 7% of r²SCAN+rVV10's value. RPBE, without dispersion, has the same sign as r²SCAN+rVV10.", "zero_point_term_to_add_eV": {"r²SCAN+rVV10": 0.03}}, {"quantity": "desorption energy from the lowest adsorbed product found", "definition": "The energy of the products apart less that of this adsorbed product. It includes the surface's relaxation afterwards, and no barrier to it was searched for. Here the surface was relaxed from this product, and in r²SCAN+rVV10 lies 0.05 eV below the path's own surface after the step. r²SCAN+rVV10 chose this adsorbed product, and in rev-vdW-DF2 and RPBE the path's end lies below it.", "eV": {"r²SCAN+rVV10": 0.34, "HSE06-D3(BJ)": 0.52, "rev-vdW-DF2": 0.33, "RPBE": -0.23}, "agreement": "The slab's 3 methods with dispersion agree on the sign, and span 0.19 eV, or 56% of r²SCAN+rVV10's value. RPBE, without dispersion, has the opposite sign to r²SCAN+rVV10.", "zero_point_term_to_add_eV": {"r²SCAN+rVV10": -0.01}}], "notes": ["CCSD(T) on a cluster gave no energy for the path's end and the surface after the step. A closed shell or a doublet on the cluster can't stand for the slab's spin.", "HSE06-D3(BJ)'s values, and those on a cluster that build on them, are less sure, since the program warned of the path's start (gap may close, unstable filling).", "ωB97M-V on a cluster gave no energy for the path's end and the surface after the step. A closed shell or a doublet on the cluster can't stand for the slab's spin."], "states": {"about": "All of these are r²SCAN+rVV10's, unless a key names another method. An atom's number is its place in the cell, and a bonded neighbour is any atom within about 1.3 times the sum of the covalent radii, which at a saddle can be a mere contact. Energies count from the surface before the step, with any arriving gas far away. Bader's charges are left out where their basins were doubtful, and on a slab with covalent bonds between like atoms, where their signs can mislead. Löwdin's are on another scale, and are too positive by the electrons that their orbitals miss, as their mean shows. Atoms' moments are Hirshfeld's. A slab's gap and edges are those of the whole thin slab at its k-points, surface states and underside included, so they aren't the material's own. Those points omit Γ, so they can overstate even the slab's gap, and serve only to compare states. Where a molecule has no bound empty level, its LUMO is a state of its box. The dipole is the whole cell's, and is positive where its positive end is on top.", "in_order": [{"state": "the surface before the step", "is": "a minimum", "lengths_Å": {"Si72–Ge46": 2.37}, "bonded_neighbours_Å": {"Ge46": "Si72 2.37, Ge39 2.45, Ge40 2.45, Ge37 2.45", "Si72": "Cl75 2.05, Cl74 2.05, Cl73 2.05, Ge46 2.37"}, "loewdin_charges_e": {"Ge46": -0.05, "Si72": 0.93, "mean of all atoms": 0.03}, "gap_eV": {"r²SCAN+rVV10": 1.48, "HSE06-D3(BJ)": 1.83}, "band_edges_from_the_vacuum_eV": {"r²SCAN+rVV10": {"highest_filled": -4.97, "lowest_empty": -3.49}, "HSE06-D3(BJ)": {"highest_filled": -5.17, "lowest_empty": -3.34}}, "dipole_e_Å": -0.18}, {"state": "the arriving gas", "is": "an atom of Cl", "bonded_neighbours_Å": {"Cl76": "none"}, "loewdin_charges_e": {"Cl76": 0.01, "mean of all atoms": 0.01}, "moments_muB": {"molecule": 1.0, "Cl76": 1.0}}, {"state": "the path's start", "is": "a minimum", "energy_eV": -0.45, "lengths_Å": {"Si72–Cl76": 3.59, "Si72–Ge46": 2.38}, "bonded_neighbours_Å": {"Ge46": "Si72 2.38, Ge37 2.45, Ge40 2.45, Ge39 2.45", "Si72": "Cl75 2.03, Cl74 2.04, Cl73 2.04, Ge46 2.38", "Cl76": "none"}, "loewdin_charges_e": {"Ge46": -0.04, "Si72": 0.95, "Cl76": -0.32, "mean of all atoms": 0.03}, "moments_muB": {"cell": 1.0, "Cl76": 0.63}, "gap_eV": {"r²SCAN+rVV10": 0.01, "HSE06-D3(BJ)": 0.01}, "dipole_e_Å": -1.29}, {"state": "the path's end", "is": "a minimum", "energy_eV": -1.97, "lengths_Å": {"Si72–Cl76": 2.02, "Si72–Ge46": 4.01}, "bonded_neighbours_Å": {"Ge46": "Ge37 2.49, Ge39 2.51, Ge40 2.51", "Si72": "Cl74 2.02, Cl75 2.02, Cl73 2.02, Cl76 2.02", "Cl76": "Si72 2.02"}, "loewdin_charges_e": {"Ge46": -0.12, "Si72": 1.17, "Cl76": -0.2, "mean of all atoms": 0.03}, "gap_eV": {"r²SCAN+rVV10": 0.0, "HSE06-D3(BJ)": 0.0}, "dipole_e_Å": -0.23}, {"state": "the surface after the step", "is": "a minimum", "bonded_neighbours_Å": {"Ge46": "Ge37 2.49, Ge40 2.52, Ge39 2.52"}, "loewdin_charges_e": {"Ge46": -0.1, "mean of all atoms": 0.03}, "gap_eV": {"r²SCAN+rVV10": 0.0, "HSE06-D3(BJ)": 0.0}, "dipole_e_Å": -0.22}, {"state": "the leaving gas", "is": "a molecule of SiCl₄", "lengths_Å": {"Si72–Cl76": 2.02}, "bonded_neighbours_Å": {"Si72": "Cl73 2.02, Cl76 2.02, Cl75 2.02, Cl74 2.02", "Cl76": "Si72 2.02"}, "loewdin_charges_e": {"Si72": 1.19, "Cl76": -0.2, "mean of all atoms": 0.08}, "homo_lumo_gap_eV": {"r²SCAN+rVV10": 7.08, "HSE06-D3(BJ)": 7.89}}]}, "structures": {"about": "Positions in Å of the reacting groups and the atoms that hold them, with the vacuum along +z. The minima and saddles are r²SCAN+rVV10's. The slab is periodic in its plane, so two bonded atoms may be printed a cell apart.", "the path's start": "Ge37 2.00 8.08 14.08; Ge39 4.01 4.61 14.08; Ge40 6.02 8.08 14.07; Ge46 4.01 6.93 14.87; Si72 4.00 6.92 17.24; Cl73 2.31 5.94 17.84; Cl74 5.66 5.95 17.92; Cl75 3.99 8.83 17.92; Cl76 3.41 6.57 20.77", "the path's end": "Ge37 2.14 8.00 14.10; Ge39 4.02 4.75 14.09; Ge40 5.89 8.00 14.09; Ge46 4.00 6.93 15.35; Si72 3.99 6.91 19.36; Cl73 2.34 5.96 18.69; Cl74 5.65 5.95 18.71; Cl75 4.00 8.83 18.71; Cl76 3.98 6.91 21.38"}, "notes_on_the_results": {"doubts": ["In the path's end and the surface after the step the total moment doesn't fit the number of electrons, since levels are partly filled over the k-points. That is no true spin state of one reacting site.", "In the path's start the gas has no covalent bond to the surface, but has taken 0.3 of an electron from it by Bader's charges, and the gap is only 0.01 eV. Semilocal DFT favours such a transfer, so that state is probably too low."]}, "run_times": ["relaxations with the learned potential PET-MAD and D3(BJ) (75 atoms): 41 s on 8 vCPUs (AMD EPYC).", "r²SCAN+rVV10 relaxation, with the learned potential PET-MAD choosing the steps, 9 runs (71 to 76 atoms): 67 to 1,898 s each on 16 vCPUs (AMD EPYC, Intel Xeon, Intel Xeon 6975P-C, Intel Xeon Platinum 8259CL).", "r²SCAN+rVV10 single point, with a search for lower electronic states, 11 runs (71 to 76 atoms): 155 to 720 s each on 16 vCPUs (AMD EPYC, AMD EPYC 9755, Intel Xeon, Intel Xeon 6975P-C, Intel Xeon Platinum 8488C).", "search for the step's paths with the learned potential PET-MAD and D3(BJ) (76 atoms): 283 s on 16 vCPUs (AMD EPYC).", "starts for a second search with the learned potential PET-MAD and D3(BJ) (76 atoms): 110 s on 8 vCPUs (AMD EPYC).", "searches for saddles and their ends with a learned potential, and not DFT (76 atoms): 42 s on one shared H100.", "single points on a second search's paths with the learned potential PET-MAD and D3(BJ) (76 atoms): 38 s on 4 vCPUs (AMD EPYC).", "r²SCAN+rVV10 relaxation of a molecule in the DFT code, with the learned potential PET-MAD choosing the steps, 3 runs (1 to 5 atoms): 18 to 75 s each on 8 vCPUs (AMD EPYC, AMD EPYC 9755).", "r²SCAN+rVV10 single point of a molecule in the DFT code, with a search for lower electronic states, 3 runs (1 to 5 atoms): 21 to 127 s each on 8 vCPUs (AMD EPYC, AMD EPYC 9755).", "r²SCAN+rVV10 search for saddles and their ends in the DFT code, with the learned potential PET-MAD choosing the steps (76 atoms): 31,595 s on 16 vCPUs (Intel Xeon).", "search for the lowest product with the learned potential PET-MAD and D3(BJ) (76 atoms): 71 s on 16 vCPUs (AMD EPYC).", "first guesses at the step's saddles with the learned potential PET-MAD and D3(BJ) (76 atoms): 135 s on 16 vCPUs (AMD EPYC).", "relaxations with a learned potential, and not DFT (71 atoms): 5 s on one shared H100.", "checks of the proposed structures with the learned potential PET-MAD and D3(BJ) (76 atoms): 34 s on 8 vCPUs (AMD EPYC).", "rev-vdW-DF2 single point, with a search for lower electronic states, 2 runs (71 to 75 atoms): 86 to 206 s each on 16 vCPUs (AMD EPYC, Intel Xeon).", "RPBE single point, with a search for lower electronic states, 2 runs (71 to 75 atoms): 136 to 187 s each on 16 vCPUs (AMD EPYC, Intel Xeon).", "HSE06-D3(BJ) single point, with a search for lower electronic states, 2 runs (71 to 75 atoms): 20 to 22 s each on one H100.", "rev-vdW-DF2 single point of a molecule in the DFT code, with a search for lower electronic states, 2 runs (1 to 5 atoms): 12 to 102 s each on 8 vCPUs (AMD EPYC).", "RPBE single point of a molecule in the DFT code, with a search for lower electronic states, 2 runs (1 to 5 atoms): 7 to 35 s each on 8 vCPUs (AMD EPYC).", "HSE06-D3(BJ) single point of a molecule in the DFT code, with a search for lower electronic states, 2 runs (1 to 5 atoms): 13 to 33 s each on 8 vCPUs (AMD EPYC).", "rev-vdW-DF2 single points on 3 structures in the DFT code, with a search for lower electronic states (76 atoms): 696 s on 16 vCPUs (AMD EPYC 9755).", "RPBE single points on 3 structures in the DFT code, with a search for lower electronic states (76 atoms): 685 s on 16 vCPUs (AMD EPYC 9755).", "HSE06-D3(BJ) single points on 3 structures in the DFT code, with a search for lower electronic states (76 atoms): 130 s on one H100.", "r²SCAN+rVV10 force constants by finite differences in the DFT code, 6 runs (71 to 76 atoms): 519 to 3,680 s each on 16 vCPUs (AMD EPYC, AMD EPYC 9755, Intel Xeon Platinum 8488C).", "r²SCAN+rVV10 force constants by finite differences in the DFT code, 2 runs (1 to 5 atoms): 55 to 80 s each on 8 vCPUs (AMD EPYC).", "rev-vdW-DF2 single points on 2 structures in the DFT code, with a search for lower electronic states (76 atoms): 632 s on 16 vCPUs (AMD EPYC 9755).", "RPBE single points on 2 structures in the DFT code, with a search for lower electronic states (76 atoms): 596 s on 16 vCPUs (AMD EPYC 9755).", "HSE06-D3(BJ) single points on 2 structures in the DFT code, with a search for lower electronic states (76 atoms): 43 s on one H100.", "single points of a molecule or a capped cluster in HSE06-D3(BJ), ωB97M-V, r²SCAN+rVV10, in a triple-zeta basis, in the DFT code, 5 runs (1 to 18 atoms): 4 to 168 s each on 8 vCPUs (AMD EPYC, AMD EPYC 9755, Intel Xeon).", "CCSD(T) of a molecule or a capped cluster in a triple-zeta basis, with MP2 in a quadruple-zeta one, in the DFT code, 2 runs (17 to 18 atoms): 68 to 3,255 s each on 32 vCPUs (AMD EPYC, AMD EPYC 9755).", "CCSD(T) of a molecule or a capped cluster in a triple-zeta basis, with MP2 in a quadruple-zeta one, in the DFT code, 2 runs (1 to 5 atoms): 3 to 25 s each on 8 vCPUs (AMD EPYC, Intel Xeon).", "CCSD(T) of a molecule or a capped cluster in a triple-zeta basis, with MP2 in a quadruple-zeta one, in the DFT code (13 atoms): 170 s on 16 vCPUs (AMD EPYC 9755)."]}